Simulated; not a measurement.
{"formula": "TiRu3O8", "space_group": "Immm", "property": "phonon spectrum", "method": {"name": "harmonic phonons by finite displacements in r²SCAN", "program": "The DFT code for the forces and phonopy 4.13 for the interpolation, with our own scripts for the force constants and sums", "known_error": "In our tests on crystals that r²SCAN makes magnetic metals, the highest optical frequency at Γ, without any longitudinal shift, was typically 4% from the measured one and at worst 19% (12 crystals), but it gave a stable ferromagnet (hcp Co) a large imaginary mode in two programs."}, "notes": ["The force constants are from frozen waves at 5 distinct wavevectors, on a superlattice that is at least 10 Å across.", "The electrons are smeared by 0.15 eV, which weakens any anomaly that comes from the Fermi surface.", "The sums over the modes are given whether or not the crystal survives to each temperature, and leave out anharmonicity, thermal expansion, the electrons' part and the spins' part.", "The k-points can move a metal's low modes far: in our tests a denser mesh raised one by half in one metal, and made a large imaginary one real in another.", "The spectrum is that of this magnetic state, and weak moments that the real metal lacks could hide an instability.", "An instability that the Fermi surface causes between the calculated wavevectors could be missed, as could a weak one to a uniform strain.", "The Debye temperature is that of a Debye spectrum with the same mean frequency, and can lie far from the usual one, which rests on the sound waves.", "The dispersion's lines are in the reciprocal axes of the conventional cell, and run from Γ up to the wave that doubles the primitive cell. A point with * is interpolated, which is least sure for the lowest branches, and can make a real mode imaginary.", "Wavevectors q are in the reciprocal axes of the conventional cell.", "The remaining notes are on the crystal's structure and ground state.", "Without a U, r²SCAN can turn an insulating oxide or halide with moments into a metal.", "r²SCAN can give a metal moments that are too large, or that the real one lacks, and can choose the wrong order."], "caution": "Some of these results are doubtful; see the notes after them.", "values": {"has_imaginary_modes": false, "highest_frequency_cm-1": 736, "optical_frequencies_at_gamma_cm-1": [136, 143, 179, 183, 188, 242, 244, 252, 287, 290, 293, 317, 323, 353, 354, 406, 407, 408, 489, 492, 493, 500, 512, 523, 535, 548, 584, 595, 600, 666, 682, 710, 736], "frequencies_at_zone_boundary_cm-1": {"q = (0, 1/2, 1/2)": [67, 135, 137, 158, 178, 180, 195, 209, 222, 252, 280, 291, 293, 315, 320, 338, 340, 365, 400, 417, 435, 480, 495, 497, 512, 523, 530, 541, 549, 583, 584, 610, 650, 690, 697, 700], "q = (1/2, 0, 1/2)": [87, 119, 122, 145, 204, 211, 216, 235, 252, 255, 261, 276, 299, 303, 304, 324, 335, 378, 379, 394, 449, 466, 467, 482, 486, 516, 526, 528, 571, 584, 585, 602, 664, 685, 700, 708], "q = (0, 0, 1)": [93, 97, 138, 150, 154, 203, 213, 232, 252, 265, 291, 295, 303, 306, 307, 326, 328, 354, 364, 424, 440, 467, 494, 494, 511, 514, 536, 538, 542, 581, 592, 617, 658, 675, 703, 717], "q = (1/2, 1/2, 0)": [117, 134, 139, 142, 196, 196, 220, 230, 235, 237, 274, 276, 293, 308, 309, 329, 342, 356, 398, 405, 439, 447, 456, 466, 475, 504, 525, 553, 562, 565, 611, 640, 656, 691, 699, 718]}, "dispersion_cm-1": {"(ζ, 0, 0)": {"ζ = 0": [0, 0, 0, 136, 143, 179, 183, 188, 242, 244, 252, 287, 290, 293, 317, 323, 353, 354, 406, 407, 408, 489, 492, 493, 500, 512, 523, 535, 548, 584, 595, 600, 666, 682, 710, 736], "ζ = 1/2*": [112, 115, 119, 135, 193, 215, 225, 226, 236, 238, 263, 272, 292, 301, 307, 329, 343, 358, 394, 411, 446, 447, 451, 471, 482, 498, 510, 536, 562, 573, 610, 637, 653, 687, 706, 722], "ζ = 1": [93, 97, 138, 150, 154, 203, 213, 232, 252, 265, 291, 295, 303, 306, 307, 326, 328, 354, 364, 424, 440, 467, 494, 494, 511, 514, 536, 538, 542, 581, 592, 617, 658, 675, 703, 717]}, "(0, ζ, 0)": {"ζ = 0": [0, 0, 0, 136, 143, 179, 183, 188, 242, 244, 252, 287, 290, 293, 317, 323, 353, 354, 406, 407, 408, 489, 492, 493, 500, 512, 523, 535, 548, 584, 595, 600, 666, 682, 710, 736], "ζ = 1/2*": [65, 110, 148, 166, 169, 188, 195, 210, 233, 239, 243, 281, 300, 301, 331, 332, 341, 357, 393, 406, 428, 484, 486, 492, 515, 516, 528, 543, 560, 577, 594, 594, 668, 696, 697, 716], "ζ = 1": [93, 97, 138, 150, 154, 203, 213, 232, 252, 265, 291, 295, 303, 306, 307, 326, 328, 354, 364, 424, 440, 467, 494, 494, 511, 514, 536, 538, 542, 581, 592, 617, 658, 675, 703, 717]}, "(0, 0, ζ)": {"ζ = 0": [0, 0, 0, 136, 143, 179, 183, 188, 242, 244, 252, 287, 290, 293, 317, 323, 353, 354, 406, 407, 408, 489, 492, 493, 500, 512, 523, 535, 548, 584, 595, 600, 666, 682, 710, 736], "ζ = 1/2*": [71, 86, 94, 172, 177, 184, 197, 199, 205, 274, 282, 296, 305, 315, 315, 321, 337, 360, 390, 425, 441, 487, 491, 498, 500, 519, 531, 535, 543, 575, 586, 614, 649, 677, 701, 718], "ζ = 1": [93, 97, 138, 150, 154, 203, 213, 232, 252, 265, 291, 295, 303, 306, 307, 326, 328, 354, 364, 424, 440, 467, 494, 494, 511, 514, 536, 538, 542, 581, 592, 617, 658, 675, 703, 717]}}, "density_of_states": {"bin_width_cm-1": 40, "percent_of_modes": [0, 1, 4, 6, 7, 7, 6, 11, 7, 4, 4, 6, 9, 6, 6, 4, 3, 7, 1]}, "mean_frequency_cm-1": 392, "mean_frequency_by_element_cm-1": {"Ti": 231, "Ru": 249, "O": 466}, "debye_temperature_of_the_mean_frequency_K": 752, "widest_gap_cm-1": 9, "branch_groups": [{"branches": 32, "range_cm-1": [0, 640], "kinetic_energy_percent": {"O": 63, "Ru": 28}}, {"branches": 4, "range_cm-1": [649, 736], "kinetic_energy_percent": {"O": 97}}], "zero_point_energy_meV_per_atom": 72.9, "vibrational_free_energy_meV_per_atom": {"50 K": 73, "100 K": 72, "200 K": 66, "298 K": 52, "600 K": -23, "1000 K": -177}, "vibrational_entropy_J_per_K_mol_atoms": {"50 K": 0.6, "100 K": 2.9, "200 K": 9.6, "298 K": 16.1, "600 K": 30.7, "1000 K": 42.8}, "isochoric_heat_capacity_J_per_K_mol_atoms": {"50 K": 1.6, "100 K": 5.9, "200 K": 13.8, "298 K": 18.3, "600 K": 22.9, "1000 K": 24.2}, "isochoric_specific_heat_at_298_K_J_per_g_K": 0.459, "mean_on_site_force_constant_N_per_m": {"Ti": 183, "Ru": 460, "O": 227}, "rms_displacement_along_one_axis_at_298_K_Å": {"Ti": 0.075, "Ru": 0.051, "O": 0.069}, "rms_displacement_along_one_axis_at_0_K_Å": {"Ti": 0.043, "Ru": 0.029, "O": 0.052}, "rms_displacement_by_axis_at_298_K_Å": {"Ti": {"a": 0.081, "b": 0.08, "c": 0.064}, "Ru": {"a": 0.049, "b": 0.049, "c": 0.055}, "O": {"a": 0.063, "b": 0.072, "c": 0.072}}}, "structure": {"cell": {"a": 5.901, "b": 6.562, "c": 6.548}, "sites": [["Ti", "2a", 0, 0, 0], ["Ru", "2b", 0, 0.5, 0.5], ["Ru", "4f", 0.2579, 0.5, 0], ["O", "4g", 0, 0.3082, 0], ["O", "4h", 0, 0.2101, 0.5], ["O", "8m", 0.2402, 0, 0.2002]], "relaxed_in": "r²SCAN", "starting_structure": "an ordered model of a disordered alloy, made by putting other elements into a structure from the Materials Project or the Crystallography Open Database and relaxing it with the learned potential PET-OMat"}, "ground_state": {"method": "r²SCAN", "program": "dft", "energy_above_hull_meV_per_atom": 43, "magnetic_order": "antiferromagnetic", "kind_of_order_is_decided_in_this_method": false}, "notes_on_the_results": {"notes": ["The zone's boundary is listed only where a wave doubles the cell. The softest mode there has 46% of its kinetic energy on Ru, 42% on Ti and 11% on O. Ti moves furthest.", "It's calculated as a metal, without LO–TO splitting, so if the real crystal has a gap, the top of each band of modes may be too low.", "The forces are those of its calculated antiferromagnetic order at 0 K.", "The remaining notes are on the crystal's structure and ground state.", "The magnetic order is undecided, since the lowest states are too close to rank with confidence.", "The ground state leaves out spin–orbit coupling, which is strong on Ru, and can change or remove the moments, and with them the order and any gap."]}, "run_times": {"this_property": ["r²SCAN single point, 56 runs (spin-polarised): from 35 s (24 atoms, 384 k-points) to 4.8 min (48 atoms, 192 k-points) on 16 vCPUs (AMD EPYC), summing to 2.4 h.", "phonopy, phonon spectrum and thermal properties from given force constants (12 atoms): 3 s on 4 vCPUs (AMD EPYC).", "phonopy, phonon density of states from given force constants (12 atoms): 2 s on 4 vCPUs (AMD EPYC).", "phonopy, phonon dispersion from given force constants (12 atoms): 2 s on 4 vCPUs (AMD EPYC).", "Together these used 39 vCPU-hours."]}}